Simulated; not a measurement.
{"formula": "NiRuS4", "space_group": "P2_1/c", "property": "Bader charges", "method": {"name": "r²SCAN, with Bader's analysis of the density", "program": "our DFT code", "known_error": "In our tests on over 100 crystals, our DFT code's and VASP's mean charges of an element differed by 0.01 e in the median, and by about 0.3 e at most, in perchlorates, where our DFT code's match a calculation with all the electrons."}, "notes": ["A Bader charge is not an oxidation state: in a salt it's usually smaller, and in an alloy it also counts how the atoms share the space.", "Our own script averages the atoms' charges, and gives any maximum of the density on a bond between two like atoms of a non-metal or metalloid to those atoms.", "The remaining notes are on the crystal's structure and ground state.", "r²SCAN's large moments can open a gap in a chalcogenide or pnictide of Fe, Co or Ni that is really a metal, as FeSe is, though a real gap may also be over twice as wide.", "r²SCAN can choose the wrong magnetic order, or give one to a crystal that really has none."], "structure": {"cell": {"a": 5.663, "b": 5.66, "c": 5.662, "beta": 89.88}, "sites": [["Ni", "2a", 0, 0, 0], ["Ru", "2d", 0.5, 0, 0.5], ["S", "4e", 0.1103, 0.1055, 0.604], ["S", "4e", 0.396, 0.6114, 0.6122]], "relaxed_in": "r²SCAN", "starting_structure": "a calculated one from the Materials Project"}, "values": {"mean_charges_e": {"Ni": 0.78, "Ru": 0.68, "S": -0.36}, "mean_basin_volumes_Å3": {"Ni": 10.4, "Ru": 13.8, "S": 16.6}}, "ground_state": {"method": "r²SCAN", "program": "our DFT code", "energy_above_hull_meV_per_atom": 14, "magnetic_order": "antiferromagnetic"}, "run_times": {"this_property": ["Our DFT code, r²SCAN single point with Bader charges (24 atoms, 5×5×5 k-mesh, spin-polarised): 46 s on 16 vCPUs (AMD EPYC)."]}}